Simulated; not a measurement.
{"formula": "BaAuGa", "space_group": "P2_13", "property": "surface energy and work function", "of": {"face": "(1 0 0)", "termination": "Au, with Ba at 0.35 Å beneath it as cut"}, "method": {"name": "r²SCAN on a slab", "program": "dft", "known_error": "In our r²SCAN tests, work functions were 0.2 eV too low on average and up to 0.7 (37 faces of 16 crystals), and five elements' mean surface energies within 21% of measurement; compounds' are untested."}, "notes": ["The surface stress is rough: in our test on one face of a metal, it went from 0.8 to 1.9 N/m with the mesh and the thickness.", "The cut breaks 8.2 Ba–Au (3.51 Å), 8.2 Ba–Ba (4.27 Å), 8.2 Ba–Ga (3.60 to 3.61 Å) and 4.1 Au–Ga (2.52 Å) bonds per nm², for the two new faces together.", "The slab is bare and stoichiometric. A learned potential (PET-OMat) chose its cut and starting positions, from which r²SCAN relaxed it. A reconstruction may have been missed, and no other thickness was tried.", "The values leave out spin–orbit coupling."], "structure": {"cell": {"a": 6.969}, "sites": [["Ba", "4a", 0.1133, 0.1133, 0.1133], ["Au", "4a", 0.8359, 0.8359, 0.8359], ["Ga", "4a", 0.4119, 0.4119, 0.4119]], "relaxed_in": "r²SCAN", "starting_structure": "a calculated one from the Materials Cloud three-dimensional crystals database, as copied in the data set Massive Atomic Diversity", "slab": {"atoms": 24, "thickness_A": 13.9, "surface_cell": {"a": 6.97, "b": 6.97, "gamma": 90.0}}}, "values": {"surface_energy_J_per_m2": 0.77, "work_function_eV": 2.75, "tensile_surface_stress_averaged_over_directions_N_per_m": -0.3, "outer_atoms_move_out_from_slab_middle_A": {"Au": -0.62}}, "ground_state": {"method": "r²SCAN", "program": "dft", "energy_above_hull_meV_per_atom": 0, "magnetic_order": "none"}, "notes_on_the_results": {"notes": ["Another cut of this face gives 0.82 J/m²."]}, "run_times": {"this_property": ["The learned potential PET-OMat, first guess at the structure, which DFT may not use (12 atoms): 9 s on 4 vCPUs (AMD EPYC).", "The learned potential PET-OMat, screening and relaxations of candidate slabs, 3 runs (at most 112 atoms): from 47 s (1 face) to 3.3 min (9 faces) on 16 vCPUs, summing to 5.8 min.", "r²SCAN relaxation in a fixed cell, 4 runs (cell with vacuum): from 66 s (24 atoms, 36 k-points, 5 steps) to 2.4 min (48 atoms, 18 k-points, 6 steps) on 16 vCPUs (AMD EPYC), summing to 6.5 min.", "r²SCAN single point, 7 runs: from 48 s (12 atoms, 672 k-points) to 1.9 min (48 atoms, 32 k-points, cell with vacuum) on 16 vCPUs (AMD EPYC), summing to 7.9 min.", "Together these used 5.4 vCPU-hours.", "These runs were for 4 cuts of its faces together."]}}